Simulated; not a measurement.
{"formula": "Ca3Cu2Zn2Si4", "space_group": "Immm", "property": "plasma frequency and Fermi velocity", "method": {"name": "r²SCAN", "program": "The DFT code and BoltzTraP2 26.3.1", "known_error": "In our tests on 28 metals, its plasma frequencies missed the measured ones by 13% in the median and were mostly too high, most of all in the magnets Fe and FeSn, at 1.7 and 2.6 times the measured."}, "notes": ["BoltzTraP2 interpolated the bands from 1235 irreducible k-points. The sums over the Fermi surface are at 300 K, without spin–orbit coupling. The plasma frequency is Drude's, unscreened. All electrons are taken to have one mean free path λ, which isn't calculated. Correlations that make electrons heavier are left out."], "values": {"plasma_frequency_eV": 4.08, "rms_fermi_velocity_1e5_m_per_s": 5.76, "resistivity_times_mean_free_path_1e-16_ohm_m2": 17.9, "lowest_plasma_frequency_eV": 3.11, "highest_plasma_frequency_eV": 4.57, "resistivity_times_mean_free_path_along_best_axis_1e-16_ohm_m2": 14.3, "resistivity_times_mean_free_path_along_worst_axis_1e-16_ohm_m2": 30.9}, "structure": {"cell": {"a": 4.143, "b": 4.114, "c": 24.169}, "sites": [["Ca", "2a", 0, 0, 0], ["Ca", "4j", 0.5, 0, 0.3475], ["Cu", "4i", 0, 0, 0.2506], ["Zn", "4j", 0.5, 0, 0.0983], ["Si", "4i", 0, 0, 0.4512], ["Si", "4j", 0.5, 0, 0.198]], "relaxed_in": "r²SCAN", "starting_structure": "a calculated one from the Open Quantum Materials Database"}, "ground_state": {"method": "r²SCAN", "program": "dft", "energy_above_hull_meV_per_atom": 42, "magnetic_order": "none"}, "notes_on_the_results": {"notes": ["The plasma frequency is 4.57 eV along a, 4.41 along b and 3.11 along c, with a root mean square of 4.08. On their own k-mesh, these sums have 0.36 states per eV and atom at the Fermi level.", "The resistivity times λ is 14.3 × 10⁻¹⁶ Ω m² along a, 15.4 along b and 30.9 along c, with a harmonic mean of 17.9."]}, "run_times": {"this_property": ["r²SCAN single point with band energies, 7 runs (11 atoms, 240 k-points): from 17 s (bands at 86 k-points) to 45 s (bands at 320 k-points) on 16 vCPUs (Intel Xeon), summing to 3.4 min.", "BoltzTraP2, band interpolation and Boltzmann transport, 4 runs (11 atoms, 7 bands): from 4 s (86 irreducible k-points) to 12 s (1,235 irreducible k-points) on 4 vCPUs (AMD EPYC), summing to 30 s.", "Together these used 57 vCPU-minutes."]}}